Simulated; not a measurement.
{"film": "Ru", "face": "Ru(0001)", "precursor": "Ru(CO)5", "co_reactants": ["O3"], "about": "A calculated cycle of thermal atomic layer deposition (ALD), in growth on one face of the film itself, so it says nothing of nucleation on another material. Its values are calculated, and use a measurement only where they say so. The precursor and the process may never have been tried, and volatility wasn't calculated. * marks an adsorbed species, (g) a gas and (s) a solid. Formulas show which atoms are joined, and no multiple bonds.", "caveat": "In rev-vdW-DF2's tests of this slab with Cl, CO and an adatom, a finer k-mesh than the energies' moved an energy of adsorption by up to 0.01 eV (0.5%), a wider cell (where the site was the same) by 0.01 eV (0.6%), and more held layers by 0.07 eV (3.3%), where the percentages are of those energies' mean size.", "series": ["Thermal ALD on Ru(0001) with O3, in which the metal's precursor changes", "Thermal ALD on Ru(0001) from Ru(CO)5, in which the co-reactant changes", "Thermal ALD from Ru(CO)5 and O3, in which the film or its face changes"], "conditions": "Ru(CO)5 at 10 Pa for 2 s, then O3 at 100 Pa for 10 s, each followed by 5 s in vacuum.", "method": {"slab": "The slab was cut from the crystal at rev-vdW-DF2's lattice (a = 2.711, c = 4.276 Å), and is 6.4 Å thick, with its lowest 50% of atoms held.", "dft": "Plane-wave PAW DFT in our DFT code. Each adsorbed fragment and each step was calculated alone on a slab about 11 to 14 Å wide. Learned potentials proposed poses and paths, and rev-vdW-DF2 gave the structures and the adsorbates' harmonic vibrations. r²SCAN+rVV10, optB88-vdW and RPBE are single points on those. optB88-vdW is close kin to rev-vdW-DF2, so their agreement shows little. RPBE has no dispersion, and can leave a molecule unbound on those structures, which acts as a false barrier to its landing, so its kinetics means little for bulky precursors.", "network": "The steps were listed by rule: the loss of each ligand, the scissions of small fragments, chosen transfers of H and of ligands, and the ways to volatile products. A step outside that list may be faster. A metal complex or silane that any of our cycles doses is taken only in the pose in which it lands, even where a step makes it on the face. Some have a form that is lower by 0.2 to about 2 eV, so such a step can be far too slow. No step here joins C* to C2*, which can matter. ", "rates": "Harmonic transition-state theory, on the adsorbates' own modes less a saddle's lowest, with those under 50 cm⁻¹ raised to that, and ideal gases with their full entropy. There's no tunnelling, and equivalent paths count once. Diffusion and a molecule's landing in its adsorbed state are assumed to have no barrier. An atom joins or leaves a solid, with no barrier, as a bare adatom. On a flat face a lone one usually lies well above the solid, so the last ligand may leave more easily at a real step or island. A metal atom can also do so with one of the face's O, as at a kink, and in a further run with one halogen. Either can give etching, which may or may not be real. Where DFT's layers of a compound film's own elements, or of Al or Zn, gather into islands, atoms also pass straight between those and the solids, which can speed etching as well as growth, though a step's values are a lone adatom's. Other atoms first have to leave theirs.", "simulation": "Our own mean-field rate equations, with 15 sites a nm² and nothing fitted to measurements, ran from the clean face for up to 100 cycles. Residues can go on building up for thousands, so even a growth that isn't marked as still changing may later fall, or stop. By-products never return, one with a metal, Si or B but no C or H leaves no faster than its vapour pressure in that functional allows (where it isn't also a reactant, and the calculated solids and 100 Pa of O2 can make it up; RPBE's is often many powers of ten above the others', and can give false etching), and the face keeps its structure. In a cycle, residues stay on top and block the face, and a solid that their chemical potentials favour is only noted. The precursor was also run by itself, on the steps that all its cycles on this face share, and once more with its metal's carbides, nitrides, oxides and phosphides free to grow and one atomic layer of the film within reach. Any carbon of its own can also become graphite, with no barrier, in a third such run, and in no other. In those three its own O, and its N except on a nitride, are crowded as its other fragments are. No other solid has a surface of its own, so the model can miss the growth of an oxide that ends a real window. The cycles ended sooner only where they repeated exactly, or were very slow to integrate. Any others are marked as still changing if their deposit varied by over 5% plus 0.005 atoms a nm² in the last 30, unless they swing. A swing's mean can depend on the time steps. Bare foreign adatoms that are under 1e-20 a site name no solid, unless the face also holds islands of them, or bare carbon chains.", "crowding": "A fragment's binding weakens as in DFT's layers of it, or of one with the same two or more atoms other than H, and steeply beyond the densest, which a small cell can make too sharp for a large ligand. Any other, and NH3, is raised by the layer's spreading pressure times its van der Waals footprint, and if it's volatile by at most its binding. Any attraction in DFT's layers is left out, unless single atoms gather into islands. A gas with a calculated vapour pressure counts as volatile above 1e-4 Pa, a sharp switch that can itself start or stop the growth. Only this cycle's own layers lend their curves, so another cycle on this face may crowd the same fragment differently. A molecule that may lie on top of the layer takes almost no room, so one that evaporates slowly can pile up past a layer. A metal complex's saddle is raised as its reactants are, and any other by the mean of its two sides. There are no hydrogen bonds between unlike species, so NH3 and H2O are hindered too much. In 5678 of our rev-vdW-DF2 calculations of a fragment or a saddle in a layer of another, made after this rule was chosen, the mean rise was 0.52 eV, and 0.80 eV by this rule, whose mean error was 0.50 eV (77% of the rises' mean size). 40% of those layers were of O, CO, Cl or F, and 75% on pure metals. A full layer can jam, since a step's products need their whole size in it, which can give a false lack of growth. Growth can be very sensitive to those sizes: making one residue 7% smaller cut one cycle's a hundredfold, and giving fragments that differ only in H their own sizes, in place of one, moved some onsets by over 200 K, in several functionals alike. The model also assumes that H crowds only H, that bare metal atoms crowd only each other, that a co-reactant's own O, N, halogen, Si, B, Al or Zn species crowd only each other (but for O beside a halide or oxide precursor), and that all the rest crowd each other. In DFT's layers those groups do crowd each other. The assumption stands in for a real layer's defects and for reactions on top of it, so the groups' amounts can add up to more than a real face holds. One further run has a single group."}, "checks_against_measurements": ["This model missed our pass mark against published processes (70% of each outcome right, and temperatures within 50 K, better than guessing their median and 75% in order). So did an earlier version, whose cases guided its changes. It ran at its own doses, on flat faces, and is fitted to no case, but wasn't built blind to any. Growth counted, self-limited or not, at any temperature that the paper tried, unless one foreign solid stayed favoured. The figures are rev-vdW-DF2's. Its new cases are too few for a pass. Of 6 processes that grew the metal, it grew it in 3, but all of those are just old cases with one more dose. In 6 that grew an oxide or a nitride, it grew no metal, but nothing else either. For 7 precursors, its temperatures of decomposition were a mean 219 K from the published ones (42% of the absolute temperature; +162 K with its sign), or 120 K (23%; +40 K) if their carbon can become graphite, against 85 K for guessing their median. Many of the published ones are only upper bounds, and one is disputed. On the old cases, which are no test of the changes, it grew the metal in 19 of the 24 that did (RPBE in 4, and rev-vdW-DF2 in 2 if every adsorbate crowds every other), and wrongly in 3 of the 11 that didn't. It was off by 78 K (16%; +58 K) in 18 lowest reported temperatures of growth, against 47 K for guessing, and by 267 K (50%; +255 K) in 8 of decomposition, or 126 K (24%; +37 K) with graphite, against 86 K. Temperatures outside 50 to 650 °C count as those ends, and without graphite 9 of the 15 precursors didn't decompose below 650 °C. Most of the processes that grew the metal burn the ligands of Ru, Rh or Ir, and none confirms the model's growth from a chloride, or of a silicide or an aluminide.", "Against the tabulated enthalpies of 26 whole reactions of 12 precursors (halides, carbonyls and RuO₄), for each molecule of precursor, the mean absolute error was 1.57 eV (47% of the mean size) in rev-vdW-DF2, 1.59 (47%) in r²SCAN+rVV10, 1.94 (57%) in optB88-vdW and 1.76 (52%) in RPBE. Every one was too far uphill in every method, so the methods' spread doesn't show this error. VASP repeated three of them in all but RPBE, and was a further 0.05 to 0.36 eV uphill (2% to 13% of the error). In rev-vdW-DF2, 93 differences between them of over 0.3 eV (5.1 on average) were 15% off, and 95% had the right sign. So rev-vdW-DF2 missed our pass mark (0.5 eV and 15%). For 3 that burn two precursors' ligands, the mean absolute error was 5.53 eV (8.9% of the mean size) in rev-vdW-DF2, 4.46 (7.1%) in r²SCAN+rVV10, 5.67 (9.1%) in optB88-vdW and 4.88 (7.8%) in RPBE. So rev-vdW-DF2 missed our pass mark (the same).", "Against 15 barriers of small molecules on Ru, Rh, Ir and NiAl, derived from measurements (three are those of functionals that match molecular beams, one of them RPBE), the mean absolute error was 0.41 eV (46% of the mean size) in rev-vdW-DF2, 0.50 (55%) in r²SCAN+rVV10, 0.35 (39%) in optB88-vdW and 0.16 (18%) in RPBE. On average rev-vdW-DF2 put the 7 from the gas 0.56 eV (77%) too low, the 5 splittings on the surface 0.29 eV (31%) too low and the 3 recombinations 0.28 eV (22%) too high. In rev-vdW-DF2, 29 differences between them of over 0.2 eV (0.87 on average) were 58% off, and 86% had the right sign. So rev-vdW-DF2 missed our pass mark (0.2 eV and 25%, with differences under 50% off and 85% right in sign). RPBE met it. Trends between faces are barely tested. No measured case had a halogen, a precursor or a large ligand, or was on Mo or a silicide.", "Against 9 binding energies of H, O and small molecules on Ru, Rh and Ir, derived from measurements, the mean absolute error was 0.33 eV (29% of the mean size) in rev-vdW-DF2, 0.49 (43%) in r²SCAN+rVV10, 0.33 (29%) in optB88-vdW and 0.29 (25%) in RPBE. In rev-vdW-DF2, all of them were too strong. RPBE's error is mostly that of NH₃ and two alkanes, which it binds too weakly or not at all. In rev-vdW-DF2, 7 differences between them of over 0.2 eV (0.61 on average) were 25% off, and 100% had the right sign. So rev-vdW-DF2 missed our pass mark (0.2 eV and 25%, with differences under 50% off and 85% right in sign). Trends between faces are barely tested. No measured case had a halogen, a precursor or a large ligand, or was on Mo or a compound."], "this_network": {"fragments": 18, "steps": {"with a saddle": 13, "with no saddle on their lowest proposed path": 1, "with an estimated top": 2, "dropped, since a fragment of theirs falls apart by itself": 1}, "layers": 4}, "how_steps_are_given": "Each functional's list is the reaction energy and the barrier (electronic, in eV), and log10 of the rate constant per second at 200, 300 and 400 °C. All are for the bare face, and count from reactants that lie apart, so crowding changes them. A rate is the constant times each reactant's coverage, and a landing's is for one site at its dose's pressure. The bonds and the prefactor are rev-vdW-DF2's, and the prefactor goes with the electronic barrier at 300 °C. The lists of fastest steps rank only scissions, chosen transfers and desorption, and not additions or most other reverse steps, which may be faster.", "cycle": {"simulation": "rev-vdW-DF2's at 75 °C", "outcome": "self-limited growth", "its last cycle's balance for each Ru atom, to two figures, without traces but with side reactions, which an endless supply of gas can make huge": "Ru(CO)5(g) + 4.8e+06 O3(g) → Ru(s) + 4.4 CO2(g) + 0.57 CO(g) + 7.1e+06 O2(g)", "route": "One closed route along that cycle's net flows, for one unit of Ru. Others run beside it, so its net reaction needn't be the balance.", "net": {"reaction": "Ru(CO)5(g) + 5 O3(g) → Ru(s) + 5 CO2(g) + 5 O2(g)", "electronic energy, and free energy at 200, 300 and 400 °C with each gas at 1 bar, in eV": {"rev-vdW-DF2": [-19.11, -21.23, -21.7, -22.15], "r²SCAN+rVV10": [-21.55, -23.66, -24.13, -24.58], "optB88-vdW": [-19.22, -21.33, -21.8, -22.25], "RPBE": [-19.53, -21.64, -22.11, -22.56]}, "agreement": "The functionals agree on the sign at 300 °C, where they differ by up to 2.43 eV, or 11% of its mean size.", "by_other_methods": {"about": "Enthalpy at 298 K, partly from measurement. The gases and the solid's free atoms are in each method, in Gaussians, with rev-vdW-DF2's vibrations. The atoms condense by their elements' measured enthalpies of sublimation (CRC Handbook, 2000), and a compound forms from its elements in rev-vdW-DF2. It has no spin–orbit coupling, whose lowering of a heavy atom would put deposition further downhill. No rate or simulation uses it. Against the tabulated enthalpies of 12 reductions of gaseous halides and oxides by H₂, the mean absolute error was 0.46 eV (20% of the mean size) in ωB97M-V, 0.55 (23%) in ωB97M(2) and 0.35 (15%) in CCSD(T). So ωB97M-V missed our pass mark (0.5 eV and 15%). On the 26 reactions by which the slabs' methods were checked, the mean absolute error was 0.72 eV (21% of the mean size) in ωB97M-V, 0.85 (25%) in ωB97M(2) and 0.32 (9.4%) in CCSD(T). On the 3 that burn ligands, the mean absolute error was 1.68 eV (2.7% of the mean size) in ωB97M-V, 1.68 (2.7%) in ωB97M(2) and 0.32 (2.1%) in CCSD(T) (on the 1 that gave a value). No scored case had Rh or Ir.", "enthalpy_at_25_°C_eV": {"CCSD(T)": -20.36, "ωB97M-V": -22.5, "ωB97M(2)": -21.49}}}, "doses": [{"dose": "Ru(CO)5", "sum": "Ru(CO)5(g) → Ru(CO)5*", "steps": [{"step": "Ru(CO)5(g) → Ru(CO)5*", "rev-vdW-DF2": [-4.55, 0.0, 3.7, 3.7, 3.6], "r²SCAN+rVV10": [-5.32, 0.0, 3.7, 3.7, 3.6], "optB88-vdW": [-4.32, 0.0, 3.7, 3.7, 3.6], "RPBE": [-2.15, 0.0, 3.7, 3.7, 3.6]}]}, {"dose": "O3", "sum": "Ru(CO)5* + 5 O3(g) → Ru(s) + 5 CO2(g) + 5 O2(g)", "steps": [{"step": "Ru(CO)5* → Ru(CO)4* + CO*, with no saddle by assumption", "note": "Many starts of Ru(CO)5* fell apart as they relaxed on the learned potential PET-MAD, so the simulation lets it split and rejoin with no saddle, beside any path that has one. DFT didn't test that.", "reaction_energy_eV": {"rev-vdW-DF2": -0.22, "r²SCAN+rVV10": -0.18, "optB88-vdW": -0.19, "RPBE": -0.45}}, {"step": "Ru(CO)4* → Ru(CO)3* + CO*", "rev-vdW-DF2": [-0.49, 0.24, 11.0, 11.5, 11.9], "r²SCAN+rVV10": [-0.46, 0.36, 9.8, 10.5, 11.0], "optB88-vdW": [-0.59, 0.1, 12.5, 12.8, 12.9], "RPBE": [-0.72, 0.0, 13.0, 13.1, 13.1], "bonds_at_the_saddle": "Ru–O 2.75 Å", "log10_prefactor": 13.6}, {"step": "Ru(CO)3* → Ru(CO)2* + CO*", "note": "Its top isn't a converged saddle, but is held where a learned potential's was.", "rev-vdW-DF2": [-0.11, 0.21, 11.0, 11.3, 11.6], "r²SCAN+rVV10": [-0.18, 0.24, 10.7, 11.1, 11.4], "optB88-vdW": [-0.08, 0.23, 10.8, 11.2, 11.5], "RPBE": [-0.05, 0.26, 10.4, 10.9, 11.2], "log10_prefactor": 13.2}, {"step": "Ru(CO)2* → Ru(CO)* + CO*", "rev-vdW-DF2": [0.18, 0.41, 9.1, 9.9, 10.5], "r²SCAN+rVV10": [0.25, 0.51, 8.0, 9.0, 9.7], "optB88-vdW": [0.07, 0.33, 10.0, 10.6, 11.1], "RPBE": [-0.23, 0.13, 12.1, 12.4, 12.6], "bonds_at_the_saddle": "Ru–O 3.27 Å", "log10_prefactor": 13.5}, {"step": "O3(g) → O2* + O*", "times": "5", "note": "No minimum was found for O3*, whose pieces stand for it.", "rev-vdW-DF2": [-5.37, 0.0, 5.1, 5.0, 5.0], "r²SCAN+rVV10": [-5.83, 0.0, 5.1, 5.0, 5.0], "optB88-vdW": [-5.46, 0.0, 5.1, 5.0, 5.0], "RPBE": [-4.38, 0.0, 5.1, 5.0, 5.0]}, {"step": "Ru(CO)* → Ru* + CO*", "rev-vdW-DF2": [-0.19, 0.27, 10.0, 10.5, 10.9], "r²SCAN+rVV10": [-0.21, 0.27, 9.9, 10.5, 10.8], "optB88-vdW": [-0.22, 0.26, 10.1, 10.5, 10.9], "RPBE": [-0.22, 0.31, 9.6, 10.2, 10.6], "bonds_at_the_saddle": "Ru–C 2.84 Å", "log10_prefactor": 12.9}, {"step": "CO* + O* → CO2*", "times": "5", "rev-vdW-DF2": [1.39, 1.67, -4.9, -1.8, 0.4], "r²SCAN+rVV10": [1.45, 1.85, -6.7, -3.3, -0.9], "optB88-vdW": [1.46, 1.68, -5.0, -1.9, 0.3], "RPBE": [1.5, 1.68, -4.9, -1.8, 0.3], "bonds_at_the_saddle": "O–C 1.69 Å", "log10_prefactor": 12.9}, {"step": "CO2* → CO2(g)", "times": "5", "rev-vdW-DF2": [0.5, 0.5, 10.9, 11.8, 12.4], "r²SCAN+rVV10": [0.74, 0.74, 8.3, 9.7, 10.6], "optB88-vdW": [0.45, 0.45, 11.4, 12.2, 12.8], "RPBE": [-0.37, 0.0, 13.0, 13.1, 13.1], "log10_prefactor": 16.2}, {"step": "O2* → O2(g)", "times": "5", "rev-vdW-DF2": [1.0, 1.0, 5.8, 7.5, 8.7], "r²SCAN+rVV10": [0.82, 0.82, 7.7, 9.1, 10.1], "optB88-vdW": [1.02, 1.02, 5.5, 7.3, 8.5], "RPBE": [0.36, 0.36, 12.6, 13.1, 13.1], "log10_prefactor": 16.3}, {"step": "Ru* → Ru(s)", "reaction_energy_eV": {"rev-vdW-DF2": -1.34, "r²SCAN+rVV10": -1.37, "optB88-vdW": -1.26, "RPBE": -1.24}}]}]}, "competing_reactions": {"fastest_steps_of_each_reactant_and_ligand": {"Ru(CO)5*": [{"step": "Ru(CO)5* → Ru(CO)4* + CO*", "rev-vdW-DF2": [-0.22, 0.04, 12.5, 12.6, 12.6], "r²SCAN+rVV10": [-0.18, 0.08, 12.0, 12.2, 12.3], "optB88-vdW": [-0.19, 0.01, 12.8, 12.8, 12.8], "RPBE": [-0.45, 0.0, 13.0, 13.1, 13.1], "bonds_at_the_saddle": "Ru–O 2.89 Å", "log10_prefactor": 12.9}, {"step": "Ru(CO)5* + O* → Ru(CO)4* + CO2*", "note": "Its top isn't a converged saddle, but is held where a learned potential's was.", "rev-vdW-DF2": [1.17, 1.5, -4.0, -1.2, 0.8], "r²SCAN+rVV10": [1.27, 1.69, -6.1, -2.9, -0.7], "optB88-vdW": [1.26, 1.51, -4.1, -1.3, 0.7], "RPBE": [1.04, 1.25, -1.4, 0.9, 2.6], "log10_prefactor": 12.0}, {"step": "Ru(CO)5* → Ru(CO)5(g)", "rev-vdW-DF2": [4.55, 4.55, -28.8, -20.4, -14.5], "r²SCAN+rVV10": [5.32, 5.32, -37.0, -27.1, -20.2], "optB88-vdW": [4.32, 4.32, -26.4, -18.4, -12.8], "RPBE": [2.15, 2.15, -3.3, 0.7, 3.5], "log10_prefactor": 19.6}], "CO*": [{"step": "CO* → CO(g)", "rev-vdW-DF2": [2.03, 2.03, -5.3, -1.7, 0.8], "r²SCAN+rVV10": [2.22, 2.22, -7.3, -3.4, -0.6], "optB88-vdW": [1.99, 1.99, -4.8, -1.3, 1.1], "RPBE": [1.65, 1.65, -1.2, 1.7, 3.7], "log10_prefactor": 16.2}, {"step": "CO* → C* + O*", "rev-vdW-DF2": [-0.25, 2.03, -8.7, -5.1, -2.5], "r²SCAN+rVV10": [-0.44, 2.07, -9.1, -5.4, -2.8], "optB88-vdW": [-0.18, 2.13, -9.8, -5.9, -3.2], "RPBE": [0.21, 2.42, -12.9, -8.5, -5.4], "bonds_at_the_saddle": "C–O 1.77 Å", "log10_prefactor": 12.8}]}, "the_precursor_alone": {"about": "One dose and purge of the precursor on the clean face at 400 °C, in rev-vdW-DF2's simulation.", "gases_given_off_less_taken_up_per_nm2": {"CO(g)": 650000, "Ru(CO)5(g)": -130000}, "left_on_each_nm2": {}, "one_of_its_routes": "Ru(CO)5(g) → Ru(s) + 5 CO(g)", "steps": [{"step": "Ru(CO)5(g) → Ru(CO)5*", "values": "as above"}, {"step": "Ru(CO)5* → Ru(CO)4* + CO*, with no saddle by assumption", "values": "as above"}, {"step": "Ru(CO)4* → Ru(CO)3* + CO*", "values": "as above"}, {"step": "Ru(CO)3* → Ru(CO)2* + CO*", "values": "as above"}, {"step": "Ru(CO)2* → Ru(CO)* + CO*", "values": "as above"}, {"step": "Ru(CO)* → Ru* + CO*", "values": "as above"}, {"step": "CO* → CO(g)", "times": "5", "values": "as above"}, {"step": "Ru* → Ru(s)", "values": "as above"}]}, "by_thermodynamics": {"about": "Each reactant's most favourable overall reaction by itself or with the film, whatever its rate, among the calculated solids and this network's gases, by rev-vdW-DF2's free energy at 300 °C.", "Ru(CO)5": {"reaction": "Ru(CO)5(g) → Ru(s) + 5/2 C(s) + 5/2 CO2(g)", "electronic energy, and free energy at 200, 300 and 400 °C with each gas at 1 bar, in eV": {"rev-vdW-DF2": [-2.92, -3.33, -3.42, -3.5], "r²SCAN+rVV10": [-3.01, -3.42, -3.51, -3.6], "optB88-vdW": [-2.74, -3.15, -3.24, -3.33], "RPBE": [-2.17, -2.57, -2.67, -2.75]}, "agreement": "The functionals agree on the sign at 300 °C, where they differ by up to 0.84 eV, or 26% of its mean size."}, "O3": {"reaction": "3/2 Ru(s) + O3(g) → 3/2 RuO2(s)", "electronic energy, and free energy at 200, 300 and 400 °C with each gas at 1 bar, in eV": {"rev-vdW-DF2": [-6.59, -5.51, -5.3, -5.09], "r²SCAN+rVV10": [-7.4, -6.32, -6.11, -5.9], "optB88-vdW": [-7.05, -5.96, -5.75, -5.54], "RPBE": [-5.23, -4.15, -3.94, -3.73]}, "agreement": "The functionals agree on the sign at 300 °C, where they differ by up to 2.17 eV, or 41% of its mean size."}}, "decomposition_in_the_gas": {"method": "Single points in Gaussian bases in our DFT code, on PBE0-D3(BJ) structures, for the single steps that a search with the learned potential OrbMol-v2 found likeliest. Saddles have transition-state theory's rates, and bonds that break without one a ceiling, from rejoining at every collision. The rates are for 10 Pa of the vapour in 100 Pa of N2, and are forward ones alone, so less is lost where the products rejoin. Surfaces, chains and routes of several steps aren't counted, and can be far faster. Against 5 measured rates of silanes' and aluminium alkyls' eliminations at high pressure, the rates were off by a mean factor of 18.1 in ωB97M-V, 19.8 in PBE0-D3(BJ) and 86.0 in r²SCAN-D4. As free-energy barriers, in ωB97M-V, 8 differences between them of over 0.2 eV (0.68 on average) were 29% off, and 100% had the right sign. So ωB97M-V missed our pass mark (tenfold, with differences under 50% off and 85% right in sign). No transition metal's rate was checked, nor the slowing at low pressure. These rates aren't in the simulation.", "Ru(CO)5": {"fastest_at_400_°C": "Ru(CO)5 → Ru(CO)4 + CO", "log10 of a ceiling on the calculated channels' forward rate per second at 200, 300 and 400 °C": {"ωB97M-V": [3.6, 5.0, 5.8], "PBE0-D3(BJ)": [2.6, 4.4, 5.4], "r²SCAN-D4": [2.2, 4.2, 5.2], "ωB97M(2)": [2.8, 4.5, 5.4], "CCSD(T)": [3.7, 5.1, 5.8]}}, "O3": {"fastest_at_400_°C": "O3 → O2 + O", "log10 of a ceiling on the calculated channels' forward rate per second at 200, 300 and 400 °C": {"ωB97M-V": [0.5, 1.8, 2.7], "PBE0-D3(BJ)": [0.5, 1.8, 2.7], "r²SCAN-D4": [-1.4, 0.2, 1.4], "ωB97M(2)": [0.3, 1.6, 2.5], "CCSD(T)": [-1.6, 0.1, 1.3]}}}}, "simulated_growth": {"about": "Simulated every 25 °C. Growth is the metal's atoms a nm² in the last cycle, and counts from 0.15. It's unlimited, as in chemical vapour deposition, if it's over 30 or if a dose of the precursor by itself still deposits over a quarter as much after 200 to 1,900 s of it, on the shared steps, which lack any traps or routes that this cycle's add. That deposit may then still be changing, by tenfold or more. What one reactant deposits otherwise is named at about that share, and etching is a net loss of the metal. Such rates assume an endless supply of gas. Self-limited growth needn't be saturated, since the cycle may clear the residues that stop a reactant by itself. A window is where growth is self-limited, the metal's share of the deposit is within 9 at.% of the film's, the precursor doesn't go on depositing with its residues, and no foreign solid is named. One is named only if it's favoured at the end of every dose (in unlimited growth, of the precursor's), among the elements and the incomplete set of compounds, nearly all binary, that were calculated. The face also has to hold over one atom a nm² of each of its foreign elements, even if only in whole ligands, so a solid may be favoured within a window too. Of several, the one that gains most for each of its atoms is named, though another may be more stable. All four functionals put every checked deposition from a halide, a carbonyl or RuO4 too far uphill, by about half of its enthalpy's mean size, so a lack of growth, or etching, may be false even where they agree.", "doubt": "The precursor's carbon has no sink in the model's main runs, so any that stays shuts the face, and limits the growth by assumption. A lack of deposition by the precursor alone, or a window's upper end, is therefore no sign that it's stable. In the other limit, if its carbon can also become graphite with no barrier, which may be too easy, the precursor alone first goes on depositing at 75 °C in rev-vdW-DF2. Only bare C atoms and chains become graphite, so any other fragments can jam the face, and delay that by over 100 K. Whether rev-vdW-DF2 has a window rests on which adsorbates are assumed to crowd each other.", "rev-vdW-DF2": {"outcomes": {"50 to 75 °C": "self-limited growth", "100 to 375 °C": "unlimited growth", "400 to 650 °C": "unlimited growth, with solid C favoured"}, "°C": [100, 150, 200, 250, 300, 350, 400], "Ru in a cycle": [5.2, 60, 1500, 20000, 130000, 140000, 130000], "Ru from the precursor alone, with no sink for its carbon": [3.2, 57, 1500, 20000, 130000, 140000, 130000], "Ru from the precursor alone, if its residues can form solids, and its carbon graphite, with no barrier": [3.2, 57, 1500, 20000, 130000, 140000, 130000], "C left in broken ligands by its first dose": [0, 0, 0, 0, 0, 0, 0]}, "r²SCAN+rVV10": {"outcomes": {"50 to 75 °C": "self-limited growth, with solid RuO2 favoured", "100 to 125 °C": "self-limited growth", "150 to 425 °C": "unlimited growth", "450 to 650 °C": "unlimited growth, with solid C favoured"}, "°C": [100, 150, 200, 250, 300, 350, 400], "Ru in a cycle": [4.3, 6.9, 100, 2000, 22000, 130000, 130000], "Ru from the precursor alone, with no sink for its carbon": [0.066, 5.2, 100, 2000, 22000, 130000, 130000], "Ru from the precursor alone, if its residues can form solids, and its carbon graphite, with no barrier": [0.066, 5.2, 100, 2000, 22000, 130000, 130000], "C left in broken ligands by its first dose": [0, 0, 0, 0, 0, 0, 0.009]}, "optB88-vdW": {"outcomes": {"50 °C": "self-limited growth", "75 to 375 °C": "unlimited growth", "400 to 650 °C": "unlimited growth, with solid C favoured"}, "°C": [100, 150, 200, 250, 300, 350, 400], "Ru in a cycle": [7.7, 210, 4700, 50000, 140000, 140000, 130000], "Ru from the precursor alone, with no sink for its carbon": [5.5, 210, 4700, 50000, 140000, 140000, 130000], "Ru from the precursor alone, if its residues can form solids, and its carbon graphite, with no barrier": [5.5, 210, 4700, 50000, 140000, 140000, 130000], "C left in broken ligands by its first dose": [0, 0, 0, 0, 0, 0, 0]}, "RPBE": {"outcomes": {"50 to 650 °C": "unlimited growth"}, "°C": [100, 150, 200, 250, 300, 350, 400], "Ru in a cycle": [770, 16000, 130000, 150000, 140000, 140000, 130000], "Ru from the precursor alone, with no sink for its carbon": [770, 15000, 130000, 150000, 140000, 140000, 130000], "Ru from the precursor alone, if its residues can form solids, and its carbon graphite, with no barrier": [770, 15000, 130000, 150000, 140000, 140000, 130000], "C left in broken ligands by its first dose": [0, 0, 0, 0, 0, 0, 0]}, "rev-vdW-DF2, if every adsorbate crowds every other": {"50 to 525 °C": "no growth of Ru, with solid RuO2 favoured", "550 to 650 °C": "unlimited growth, with solid C favoured"}}, "one_simulated_cycle": {"about": "Cycle 3 of rev-vdW-DF2's simulation at 75 °C, on each nm². Only the largest amounts are given.", "doses": [{"dose": "Ru(CO)5", "gases_given_off_less_taken_up": {"CO2(g)": 5.1, "Ru(CO)5(g)": -4.3, "CO(g)": 2.5}, "left_after_its_purge": {"O*": 11, "CO*": 3.1, "Ru(CO)5*": 2.0, "Ru(CO)4*": 0.16}}, {"dose": "O3", "gases_given_off_less_taken_up": {"O2(g)": 31000000, "O3(g)": -20000000, "CO2(g)": 14}, "left_after_its_purge": {"O*": 16}}]}, "simulated_window_up_to_400_°C": {"rev-vdW-DF2": "50 to 75 °C", "r²SCAN+rVV10": "100 to 125 °C", "optB88-vdW": "50 °C", "RPBE": "none", "agreement": "The functionals disagree on whether there is one.", "rev-vdW-DF2, if every adsorbate crowds every other": "none", "what the precursor's own deposition leaves of each window if its carbon can also become graphite with no barrier": {"rev-vdW-DF2": "50 to 75 °C", "r²SCAN+rVV10": "100 to 125 °C", "optB88-vdW": "50 °C"}, "solids_within_a_cycle": "At 75 °C rev-vdW-DF2 favours solid RuO2 after O3, by 0.95 eV an atom. The model keeps such atoms on top, for another dose to remove, so a real film may be less pure, or that solid.", "self-limited growth, without the window's other conditions": {"rev-vdW-DF2": "50 to 75 °C", "r²SCAN+rVV10": "50 to 125 °C", "optB88-vdW": "50 °C", "RPBE": "none"}}}